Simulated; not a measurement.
{"formula": "Ti2Mo6Al", "space_group": "C2/m", "property": "optical response and colour of a metal", "method": {"name": "r²SCAN", "program": "dft", "known_error": "In our tests on 21 metals, its reflectance near 633 nm missed the measured one by 4 percentage points in the median, but by 19 to 28 in copper, TiN and AuAl₂, and in an earlier test by 38 in VN."}, "notes": ["The spectrum is that of independent particles, without local fields or spin–orbit coupling. The free electrons' damping isn't calculated, but taken as 0.1 eV. The transitions between bands are smeared by 0.1 eV, and their lifetimes, which would smooth peaks and dips, are left out.", "A reflectance is a flat surface's at normal incidence, and the colour is that of its mirror reflection in daylight. They and ε are means over polarisations. The film is free-standing and has that mean ε, and the sunlight is AM1.5G. The sphere is far smaller than the wavelength, and a value for a range is a mean over photon energy.", "The lowest plasmon is taken as the first energy at which ε₁ rises through zero with an ε₂ under 2, or under 5 if that zero is sharp. The strongest peak of energy loss can lie far higher. Over 8 eV ε₁ often grazes zero, so the plasmon can be many eV wide, and another zero could have counted. Its energy hasn't been tested against measurement."], "structure": {"cell": {"a": 13.148, "b": 4.431, "c": 5.194, "beta": 111.71}, "sites": [["Ti", "4i", 0.1155, 0, 0.5703], ["Mo", "4i", 0.2249, 0, 0.1264], ["Mo", "4i", 0.3358, 0, 0.6766], ["Mo", "4i", 0.4487, 0, 0.2372], ["Al", "2a", 0, 0, 0]], "relaxed_in": "r²SCAN", "starting_structure": "a calculated one from the Alexandria database"}, "values": {"unscreened_plasma_energy_of_free_electrons_eV": 3.14, "least_unscreened_plasma_energy_over_polarisations_eV": 2.97, "polarisation_of_plasmon_and_onset": "in the direction in which the crystal conducts best", "lowest_plasmon_eV": 22.43, "interband_onset_eV": null, "reflectance_percent": {"450 nm": 58, "550 nm": 60, "633 nm": 61, "650 nm": 61}, "permittivity_at_633_nm": {"ε1": 0.41, "ε2": 32}, "interband_ε2": {"0.5 eV": 117, "0.75 eV": 93, "1 eV": 67, "1.25 eV": 52, "1.5 eV": 38, "2 eV": 32, "3 eV": 24, "5 eV": 14}, "colour_CIELAB": {"L*": 82, "a*": 0, "b*": 2, "C*": 2}, "sunlight_absorbed_by_an_opaque_piece_percent": 35, "daylight_through_a_10_nm_film_percent": 14, "width_of_hyperbolic_range_eV": 0.0, "absorption_of_a_small_sphere_in_water_um2_per_um3": {"400 to 700 nm": 9.6, "700 to 1350 nm": 3.3}, "mean_interband_ε2_from_800_to_2500_nm": 70}, "ground_state": {"method": "r²SCAN", "program": "dft", "energy_above_hull_meV_per_atom": 85, "magnetic_order": "none"}, "notes_on_the_results": {"notes": ["The free electrons' plasma energy is 3.14 eV (3.3 along b, 3.1 perpendicular to the bc plane and 3.0 along c). The plasmon is given for light polarised in the direction in which the crystal conducts best. That polarisation's ε₁ first rises through zero at 0.45 eV, but with an ε₂ of 138 that is too damped to count as a plasmon. The lowest zero that is sharp, or has little loss, is the plasmon at 22.43 eV.", "For light polarised in the direction in which the crystal conducts best, the ε₂ of the transitions between bands is already over 1 at 0.3 eV, the lowest energy that is looked at, so no onset is given. A clear window, in which it stays under 1 just above the plasmon, is looked for only where the plasmon lies under 5 eV.", "At 633 nm, by axis, ε is −2.0 + 31i along b, −0.53 + 33i at 26° from c and 3.8 + 33i at 48° from a.", "The absorption of a small sphere of it in water has no strong, clear peak between 0.5 and 5 eV, but rises to 32 μm² per μm³ by 5 eV. The sphere's plasmon needs ε₁ near −3.5 and a small ε₂.", "From 1.58 eV to 3.47 eV, ε₁ is negative for one polarisation and positive for another, and that is the widest of several such stretches. But to count as hyperbolic it has to be larger in size than ε₂ in both, and no such range is 0.05 eV wide. Within that stretch it comes nearest at 1.86 eV, where ε is −3.7 + 32i along b and 3.9 + 33i at 37° from a."]}, "run_times": {"this_property": ["r²SCAN single point with independent-particle optics (9 atoms, 420 k-points, 210-point k-mesh for the optics, 140 bands, k·p interpolation between the k-points): 2.2 min on 4 vCPUs (AMD EPYC)."]}}